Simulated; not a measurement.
{"formula": "CuAuF6", "space_group": "P2_1/c", "property": "orbital make-up of the electronic states", "method": {"name": "r²SCAN+U (U = 3 eV on Cu), with Löwdin's projections of the states", "program": "our DFT code", "known_error": "In our tests on eleven compounds of Cr to Ni, VASP's U, which acts on other orbitals than our DFT code's, gave the d states 1 to 9 points more of the valence edge, in one made the lowest empty state another band's, and moved the d states' centre up by up to 0.4 eV and the anion's p down by up to 0.6 in the five where those were compared, while another choice of orbitals often changes a share by 10 to 60% of itself."}, "notes": ["Our DFT code projects the states on free atoms' orbitals, made orthogonal by Löwdin's method, and our own script averages over energy, so counts and shares are approximate.", "A shell's centre is the mean energy of the middle 80% of its filled states, over all its element's atoms, and its marks are the means around their 10% and 90% points. Its count includes its share of the bonds, so a formally empty shell has one too.", "What a shell has below the lowest energy that is counted, as in the 2s bands of N, O and F, is left out, so its count can be short.", "Energies are from the valence-band top, and states are counted down to −12 eV. A shell may have gaps between its marks, so its centre is a mean and needn't be a level. Weight in a distant band can pull a mark far out, and the centre too.", "The U lowers the filled states of the shell that it acts on and raises the empty ones, so these figures depend on its size.", "The shares of the highest filled and the lowest empty state are means over any states that are degenerate with them. Those within 0.3 eV can differ, since a flatter band nearby can outweigh that state.", "The rest of the states lies in shells that aren't named, such as most elements' outer s, or in no orbital, as between the atoms. Most metals' empty p shells aren't projected on, so their neighbours' counts and shares take in part of that weight.", "These states are calculated without spin–orbit coupling, which would split Au 5d.", "The remaining notes are on the crystal's structure and ground state.", "r²SCAN+U can choose the wrong magnetic order, or give one to a crystal that really has none.", "Where Cu is beyond divalent, the gap and the moments can be false: r²SCAN with a U gave both to LaCuO₃, whose films are paramagnetic metals (Wang et al., arXiv:2504.07369, 2025)."], "caution": "The crystal's structure or ground state is in some doubt; see the notes after the results.", "structure": {"cell": {"a": 5.208, "b": 5.378, "c": 9.383, "beta": 125.91}, "sites": [["Cu", "2a", 0, 0, 0], ["Au", "2d", 0.5, 0, 0.5], ["F", "4e", 0.1333, 0.046, 0.2582], ["F", "4e", 0.2252, 0.7064, 0.0634], ["F", "4e", 0.3971, 0.1902, 0.0637]], "relaxed_in": "r²SCAN+U (U = 3 eV on Cu)", "starting_structure": "a calculated one from the Alexandria database"}, "values": {"filled_shells": {"Cu 3d": {"electrons_per_atom": 9.0, "centre_eV": -3.19, "lower_mark_eV": -5.5, "upper_mark_eV": -1.2}, "Au 5d": {"electrons_per_atom": 8.3, "centre_eV": -4.52, "lower_mark_eV": -7.2, "upper_mark_eV": -1.0}, "F 2p": {"electrons_per_atom": 5.6, "centre_eV": -3.3, "lower_mark_eV": -6.2, "upper_mark_eV": -1.3}}, "shares_within_0.3_eV_of_the_valence_band_top_percent": {"F 2p": 50, "Au 5d": 35, "Cu 3d": 10, "the rest": 4}, "shares_within_0.3_eV_of_the_conduction_band_bottom_percent": {"Au 5d": 46, "F 2p": 46, "Cu 3d": 3, "the rest": 5}, "shares_of_the_highest_filled_state_percent": {"F 2p": 52, "Au 5d": 36, "Cu 3d": 8, "the rest": 4}, "shares_of_the_lowest_empty_state_percent": {"Au 5d": 40, "F 2p": 39, "Cu 3d": 12, "the rest": 9}}, "ground_state": {"method": "r²SCAN+U", "program": "our DFT code", "energy_above_hull_meV_per_atom": 34, "magnetic_order": "ferrimagnetic"}, "notes_on_the_results": {"notes": ["The remaining notes are on the crystal's structure and ground state.", "Another structure of this formula, one from OQMD in space group P-1, lies 6 meV per atom below the crystal.", "The electrons with a U may settle in several states, and this is the lowest that a search found in this cell.", "The crystal has moments on Au, which has no U, and in our tests on such compounds the gap in r²SCAN+U was typically a third of HSE06's."]}, "run_times": {"this_property": ["Our DFT code, r²SCAN+U single point with density of states (16 atoms, 100 k-points, 968-point k-mesh for the density of states, spin-polarised): 61 s on 16 vCPUs (AMD EPYC)."]}}